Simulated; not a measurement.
{"formula": "YAgCdF6", "space_group": "P4_2nm", "property": "band gap", "method": {"name": "HSE06, without phonons or spin–orbit coupling, but for the values that name the coupling", "program": "dft"}, "values": {"band_gap_eV": 4.14, "gap_type": "indirect", "valence_top_at": "R", "conduction_bottom_at": "Γ", "least_direct_gap_eV": 4.29, "least_direct_gap_at": "Γ", "band_gap_with_spin_orbit_eV": 4.08}, "structure": {"cell": {"a": 5.254, "c": 10.695}, "sites": [["Ag", "2a", 0, 0, 0], ["Y", "2a", 0, 0, 0.3328], ["Cd", "2a", 0, 0, 0.6673], ["F", "4c", 0.1798, 0.1798, 0.4962], ["F", "4c", 0.204, 0.204, 0.1869], ["F", "4c", 0.208, 0.208, 0.8186]], "relaxed_in": "r²SCAN", "starting_structure": "a calculated one from the Alexandria database"}, "ground_state": {"method": "r²SCAN", "program": "dft", "energy_above_hull_meV_per_atom": 99, "band_gap_eV": 2.61, "magnetic_order": "none"}, "notes_on_the_results": {"notes": ["The gap with spin–orbit coupling is HSE06's, less the 0.06 eV that the coupling takes from the gap in r²SCAN on this structure."], "on_the_method": {"known_error": "In our tests on ten ionic halides to which it gave 4 to 6 eV, HSE06 was 1.1 to 2.6 eV narrower than the measured band gap."}}, "run_times": {"this_property": ["HSE06 single point with band energies (18 atoms, 75 k-points, bands at 5 k-points): 43 s on 16 vCPUs (Intel Xeon).", "r²SCAN+SOC single point with band energies (18 atoms, 36 k-points, with a search for the band edges over many further k-points): 52 s on 16 vCPUs (Intel Xeon).", "Together these used 25 vCPU-minutes.", "Of these, the runs added for a study of the band edges with spin–orbit coupling (methods run: r²SCAN+SOC) used 14 vCPU-minutes.", "A calculation may also rest on runs that weren't added for it."]}}